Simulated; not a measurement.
{"title": "Os dissolved in TiAl₃", "series": ["Guests in TiAl₃, on the Al site", "Guests in TiAl₃, on the Ti site", "Os in intermetallic compounds, on a host atom's site"], "method": "Plane-wave PAW DFT in our DFT code, in a neutral periodic cell of the ideal crystal, of fixed size, at 0 K, with no zero-point energy or spin–orbit coupling. The learned potential PET-MAD-S 1.6 proposed starting structures, and gives none of the values. r²SCAN relaxed them with quicker settings: a 2×2×2 k-mesh, a smearing of 0.2 eV, coarser grids, larger cores for a host's late metals, and plane waves that fade out around 390 eV. r²SCAN's energies are single points at those structures, on a 6×6×5 mesh (interpolated from a coarser one) with that cutoff at 570 eV and a search for lower electronic and magnetic states, and are extrapolated from a smearing of 0.1 eV to none. PBEsol, RPBE and optB86b-vdW gave single points on the coarse mesh, with spin only where r²SCAN has moments and with those structures stretched to each one's own lattice, and take r²SCAN's correction for the mesh.", "definitions": "A solution energy is that of putting one guest atom in the crystal, and is positive where that costs energy. The guest comes from hexagonal close-packed Os. A removed host atom goes to a reservoir at either of two limits. Each is where the host meets that pure element (hexagonal close-packed Ti; face-centred cubic Al) or, if that comes first, where the other element's vacancies cost nothing. Each method has its own limits, which are named as in r²SCAN. These are outer bounds, which ignore antisites, the host's other compounds and any that the guest would form. A relaxation volume is by how much the defect would swell the crystal at a fixed shape (which the bulk modulus also assumes), from the cell's pressure. The strain energy is roughly what that swelling would take off the solution energy, and hasn't been taken off. A route's highest saddle includes the making of any vacancy, and so is its activation energy in equilibrium, along its easiest direction. Routes and sites that aren't listed aren't compared, and may be lower.", "known_errors": "These solution energies haven't been checked against measurements. In compounds, activation energies were on average 51% off the measured ones, and 9 of 10 were too high. That misses our mark for the values. In tests, a final mesh 1.6 times as dense moved 9 solution energies by 0.03 eV on average (0.9% of their size, and 0.06 eV at most). Cells of twice the size moved 15 solution energies by 0.05 eV on average (1.4% of their size, and 0.19 eV at most). VASP in our DFT code's place moved 9 solution energies by 0.01 eV on average (0.3% of their size, and 0.03 eV at most).", "doubts": ["Some of these results are doubtful; see the notes after them."], "host": {"name": "TiAl₃", "structure": "TiAl₃ type", "space_group": "I4/mmm (139)", "r²SCAN lattice constants, Å": [3.825, 3.825, 8.56], "r²SCAN bulk modulus, GPa": 115, "supercell": "108 sites, at least 11.48 Å from their images", "formation energy, eV per atom": {"r²SCAN": -0.44, "PBEsol": -0.4, "RPBE": -0.39, "optB86b-vdW": -0.4}, "r²SCAN mean Bader charges, e": {"Ti": 0.9, "Al": -0.3}, "r²SCAN chemical potentials, in eV from the pure elements'": {"Ti-rich": {"Ti": 0.0, "Al": -0.58}, "Al-rich": {"Ti": -1.74, "Al": 0.0}}}, "sites": {"on the Ti site": {"solution energy, eV": {"against pure Ti": {"r²SCAN": 0.52, "PBEsol": 0.67, "RPBE": 0.59, "optB86b-vdW": 0.6}, "Ti-rich": {"r²SCAN": 0.52, "PBEsol": 0.67, "RPBE": 0.59, "optB86b-vdW": 0.6}, "Al-rich": {"r²SCAN": -1.22, "PBEsol": -0.95, "RPBE": -0.96, "optB86b-vdW": -1.01}}, "agreement": "r²SCAN, PBEsol, RPBE and optB86b-vdW put its value against pure Ti from 0.52 to 0.67 eV, a spread of 29% of r²SCAN's value.", "in r²SCAN": {"guest's nearest atoms' distances, Å": {"Al": [2.67, 2.67, 2.67, 2.67, 2.88, 2.88, 2.88, 2.88, 2.88, 2.88, 2.88, 2.88]}, "guest's Bader charge, e": -3.84, "guest's Bader volume, Å³": 34.2, "guest's moment, μB": 0.0, "relaxation volume, Å³": -8.2, "those distances in the perfect crystal, Å": {"Al": [2.71, 2.71, 2.71, 2.71, 2.87, 2.87, 2.87, 2.87, 2.87, 2.87, 2.87, 2.87]}, "guest's distance from the site, Å": 0.0, "largest move of a host atom, Å": 0.04, "strain energy of the fixed cell, eV": 0.01, "atoms around the guest (x y z from it, Å)": "Al 1.88 1.88 0.00; Al -1.89 -1.88 0.00; Al -1.89 1.88 0.00; Al 1.89 -1.89 0.00; Al 0.00 -1.91 2.15; Al 1.91 0.00 2.15; Al -1.91 0.00 2.15; Al 0.00 1.91 2.15; Al -1.91 0.00 -2.15; Al 0.00 -1.91 -2.15; Al 0.00 1.91 -2.15; Al 1.91 0.00 -2.15"}}, "on the Al site": {"solution energy, eV": {"against pure Al": {"r²SCAN": 0.46, "PBEsol": 0.59, "RPBE": 0.48, "optB86b-vdW": 0.54}, "Ti-rich": {"r²SCAN": -0.12, "PBEsol": 0.05, "RPBE": -0.04, "optB86b-vdW": 0.01}, "Al-rich": {"r²SCAN": 0.46, "PBEsol": 0.59, "RPBE": 0.48, "optB86b-vdW": 0.54}}, "agreement": "r²SCAN, PBEsol, RPBE and optB86b-vdW put its value against pure Al from 0.46 to 0.59 eV, a spread of 28% of r²SCAN's value.", "in r²SCAN": {"guest's nearest atoms' distances, Å": {"Al": [2.69, 2.69, 2.69, 2.69, 2.8, 2.8, 2.8, 2.8], "Ti": [2.78, 2.78, 2.78, 2.78]}, "guest's Bader charge, e": -3.84, "guest's Bader volume, Å³": 31.7, "guest's moment, μB": 0.0, "relaxation volume, Å³": -2.6, "those distances in the perfect crystal, Å": {"Al": [2.71, 2.71, 2.71, 2.71, 2.87, 2.87, 2.87, 2.87], "Ti": [2.87, 2.87, 2.87, 2.87]}, "guest's distance from the site, Å": 0.0, "largest move of a host atom, Å": 0.1, "strain energy of the fixed cell, eV": 0.0, "atoms around the guest (x y z from it, Å)": "Al -1.90 1.90 0.00; Al 1.90 -1.90 0.00; Al 1.90 1.90 0.00; Al -1.90 -1.90 0.00; Ti 0.00 -1.87 -2.06; Ti 0.00 1.87 -2.06; Ti 1.87 0.00 2.06; Ti -1.87 0.00 2.06; Al -1.92 0.00 -2.04; Al 0.00 -1.92 2.04; Al 0.00 1.92 2.04; Al 1.92 0.00 -2.04", "each Wyckoff site's energy over the lowest, with the quicker settings, eV": [["2b", 0.6], ["4d", 0.0]]}}}, "compared": {"Ti-rich": {"lowest of these sites": {"r²SCAN": "Al site", "PBEsol": "Al site", "RPBE": "Al site", "optB86b-vdW": "Al site"}, "each route's highest saddle over the guest on its lowest site, eV": {"by Al vacancies": {"r²SCAN": 3.04, "PBEsol": 2.91, "RPBE": 2.73, "optB86b-vdW": 2.76}}}, "Al-rich": {"lowest of these sites": {"r²SCAN": "Ti site", "PBEsol": "Ti site", "RPBE": "Ti site", "optB86b-vdW": "Ti site"}, "each route's highest saddle over the guest on its lowest site, eV": {"by Al vacancies": {"r²SCAN": 5.3, "PBEsol": 4.99, "RPBE": 4.69, "optB86b-vdW": 4.85}}}}, "notes_on_the_results": {"doubts": ["The route by Al vacancies has doubts, which its own record lists."]}, "run_times": ["r²SCAN relaxation of the perfect supercell, in our DFT code (108 atoms): 36 s on 16 vCPUs (AMD EPYC).", "r²SCAN single points at the full cutoff, on the fine mesh with a search for lower electronic states, and on the coarse mesh, in our DFT code (108 atoms): 334 s on 32 vCPUs (AMD EPYC).", "single points in PBEsol, RPBE, optB86b-vdW, in our DFT code (108 atoms): 158 s on 8 vCPUs (Intel Xeon).", "relaxations of a reference crystal or molecule in each functional, in our DFT code, 8 runs (1 to 4 atoms): 6 to 109 s each on 8 vCPUs (AMD EPYC).", "a search for single sites' forms with the learned potential PET-MAD-S 1.6, which only proposes structures, 2 runs (108 atoms): 78 to 194 s each on 4 vCPUs (AMD EPYC).", "r²SCAN relaxations of one site, in our DFT code, 2 runs (108 atoms): 211 to 347 s each on 8 vCPUs (Intel Xeon 6975P-C, Intel Xeon Platinum 8488C).", "r²SCAN single points at the full cutoff, on the fine mesh with a search for lower electronic states, and on the coarse mesh, in our DFT code, 2 runs (108 atoms): 34 s each on one H100.", "single points in PBEsol, RPBE, optB86b-vdW, in our DFT code, 2 runs (108 atoms): 10 to 13 s each on one H100."]}